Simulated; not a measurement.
{"formula": "Ta2FeRuAs2", "space_group": "Pm", "property": "effective masses", "method": {"name": "r²SCAN without spin–orbit coupling or phonons, as the bare bands' conductivity masses, averaged over each edge's carriers at 300 K", "program": "The DFT code and BoltzTraP2 26.3.1", "known_error": "We have no test on the edges of a gap that may lie between d levels, whose masses depend strongly on the functional."}, "notes": ["A carrier's mass is the harmonic mean over directions.", "The distance to the next band is the least at one k-point, among the states within 0.1 eV of the edge.", "The remaining notes are on the crystal's structure and ground state.", "r²SCAN puts the magnetic metals Cr, Fe and Co too low in energy beside many of their compounds, so one that has been made can seem unstable, most of all where that element is among its competing phases."], "values": {"electron_mass_mₑ": 0.34, "electron_masses_by_direction_mₑ": {"at 16° from the normal to the ab plane": 0.35, "across that direction": 0.34}, "electron_density_of_states_mass_mₑ": 0.66, "effective_density_of_conduction_states_at_300_K_per_cm3": 1.4e+19, "conduction_bottom_at": "Γ", "distance_to_the_next_conduction_band_eV": 0.0, "hole_mass_mₑ": 0.89, "hole_masses_by_direction_mₑ": {"along b": 0.82, "at 11° from the normal to the bc plane": 0.86, "at 11° from c": 1.0}, "hole_density_of_states_mass_mₑ": 1.2, "effective_density_of_valence_states_at_300_K_per_cm3": 3.2e+19, "valence_top_at": "Γ", "distance_to_the_next_valence_band_eV": 0.03}, "structure": {"cell": {"a": 7.117, "b": 4.09, "c": 13.618, "beta": 99.71}, "sites": [["Ta", "1a", 0, 0, 0], ["Ta", "1a", 0.2405, 0, 0.749], ["Ta", "1a", 0.4878, 0, 0.4864], ["Ta", "1a", 0.7521, 0, 0.2479], ["Ta", "1b", 0.2347, 0.5, 0.2459], ["Ta", "1b", 0.4795, 0.5, 0.9931], ["Ta", "1b", 0.7387, 0.5, 0.7444], ["Ta", "1b", 0.9888, 0.5, 0.4868], ["Fe", "1a", 0.056, 0, 0.1851], ["Fe", "1a", 0.2999, 0, 0.9332], ["Fe", "1a", 0.8042, 0, 0.4284], ["Fe", "1b", 0.3008, 0.5, 0.4271], ["Ru", "1a", 0.5499, 0, 0.6787], ["Ru", "1b", 0.0516, 0.5, 0.6803], ["Ru", "1b", 0.5543, 0.5, 0.1831], ["Ru", "1b", 0.8033, 0.5, 0.9344], ["As", "1a", 0.1175, 0, 0.3684], ["As", "1a", 0.3573, 0, 0.1183], ["As", "1a", 0.6047, 0, 0.8715], ["As", "1a", 0.8617, 0, 0.6092], ["As", "1b", 0.122, 0.5, 0.8726], ["As", "1b", 0.3599, 0.5, 0.6086], ["As", "1b", 0.6172, 0.5, 0.3725], ["As", "1b", 0.8768, 0.5, 0.1245]], "relaxed_in": "r²SCAN", "starting_structure": "a calculated one from the Open Quantum Materials Database"}, "ground_state": {"method": "r²SCAN", "program": "dft", "energy_above_hull_meV_per_atom": 46, "magnetic_order": "none"}, "notes_on_the_results": {"notes": ["The remaining notes are on the crystal's structure and ground state.", "At its size, the gap in r²SCAN is typically 20 to 40% too narrow, by our tests, and can be under half the real one."]}, "run_times": {"this_property": ["r²SCAN single point with band energies, 6 runs (24 atoms, 70 k-points): from 48 s (bands at 46 k-points) to 4.5 min (bands at 320 k-points) on 16 vCPUs, summing to 15 min.", "BoltzTraP2, band interpolation and Boltzmann transport (24 atoms, 8 bands, 733 irreducible k-points): 40 s on 4 vCPUs (AMD EPYC).", "Together these used 3.9 vCPU-hours."]}}